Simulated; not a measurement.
{"formula": "Cs6BaF8", "space_group": "Fm-3m", "property": "effective masses", "method": {"name": "r²SCAN without spin–orbit coupling or phonons, as the bare bands' conductivity masses, averaged over each edge's carriers at 300 K", "program": "The DFT code and BoltzTraP2 26.3.1", "known_error": "In our tests against HSE06 with spin–orbit coupling, r²SCAN's mean masses were 8% off for the electrons of 12 semiconductors and 13% off for the holes of nine, which were mostly too light."}, "notes": ["The distance to the next band is the least at one k-point, among the states within 0.1 eV of the edge.", "The remaining notes are on the crystal's structure and ground state.", "The gap of a halide in r²SCAN is typically 25 to 35% too narrow, by our tests."], "structure": {"cell": {"a": 12.011}, "sites": [["Cs", "24d", 0, 0.25, 0.25], ["Ba", "4a", 0, 0, 0], ["F", "8c", 0.25, 0.25, 0.25], ["F", "24e", 0.2144, 0, 0]], "relaxed_in": "r²SCAN", "starting_structure": "a calculated one from the Alexandria database"}, "values": {"electron_mass_mₑ": 0.59, "electron_density_of_states_mass_mₑ": 0.58, "effective_density_of_conduction_states_at_300_K_per_cm3": 1.1e+19, "conduction_bottom_at": "Γ", "distance_to_the_next_conduction_band_eV": 0.79, "hole_mass_mₑ": 2.5, "hole_density_of_states_mass_mₑ": 11, "effective_density_of_valence_states_at_300_K_per_cm3": 8.9e+20, "valence_top_at": "Γ", "distance_to_the_next_valence_band_eV": 0.0}, "ground_state": {"method": "r²SCAN", "program": "dft", "energy_above_hull_meV_per_atom": 34, "magnetic_order": "none"}, "notes_on_the_results": {"notes": ["Three bands meet at the valence top, to within 5 meV."]}, "run_times": {"this_property": ["r²SCAN single point with band energies, 2 runs (15 atoms, 3×3×3 k-mesh): 13 s (bands at 10 k-points) and 16 s (bands at 26 k-points) on 4 vCPUs (Intel Xeon).", "r²SCAN single point with band energies, 4 runs (15 atoms, 3×3×3 k-mesh): from 8 s (bands at 61 k-points) to 40 s (bands at 320 k-points) on 16 vCPUs, summing to 76 s.", "BoltzTraP2, band interpolation and Boltzmann transport (15 atoms, 15 bands, 282 irreducible k-points): 9 s on 4 vCPUs (AMD EPYC).", "Together these used 23 vCPU-minutes."]}}